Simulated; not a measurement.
{"molecule": "InH(NEtMe)", "what": "The cross section and rate for the ionisation of (ethylmethylamido)hydridoindium by electrons, with its polarisability, in the gas", "formula": "C3H9InN", "ligands": {"NEtMe": "ethylmethylamido"}, "about": "Each species is calculated as one molecule in vacuum, in its lowest form found. Molecules are chosen to fill series, and some have never been made.", "series": ["The ions of MH(NEtMe), in the gas", "The ions of In(NEtMe)X, in the gas", "The ions of InHX, in the gas", "The ions of InH₂₋ₙ(NEtMe)ₙ, in the gas"], "method": {"structure": "The lowest form found of the neutral, a doublet, from starts that the learned potential OrbMol-v2 proposed. It was relaxed in ωB97X-D3(BJ), in PySCF.", "cross_section": "The binary-encounter-Bethe (BEB) model of Kim and Rudd (Phys. Rev. A 50, 3954), a formula with no fitted constant, on the binding and kinetic energies of Hartree–Fock orbitals from PySCF 2.15.1. Those are in def2-TZVP. The level with the largest share (100%) of the orbital that ωB97X-D3(BJ)'s ion lacks is moved to ωB97M-V's vertical ionisation energy, as is any that lies above that, and the others keep Hartree–Fock's energies, which are often too deep. The rates depend strongly on those levels, so they're rougher than the peak. It's the total over all the ions that a collision gives, but leaves out excitation followed by autoionisation. Orbitals of like energies are listed together. Atoms beyond Ne have that basis uncontracted, and SBKJC core potentials, after Huo and Kim (Chem. Phys. Lett. 319, 576). Ionisation from those cores is left out.", "on_G₀W₀'s_levels": "The same sum, on ωB97X-D3(BJ)'s orbitals in that basis, with their binding energies from PySCF's G₀W₀ (density-fitted, by analytic continuation), and with no level moved. Each estimates a band of the photoelectron spectrum, without spin–orbit coupling, though beyond about 20 eV a real band often breaks up into satellites. Levels that DFT puts deeper than 40 eV only keep DFT's energies, and are marked so. A level's make-up is Löwdin's, in the free atoms' orbitals. Each spin has levels of its own, which only roughly stand for the ion's multiplets.", "dipole_and_polarisability": "ωB97M-V without its VV10 term, in PySCF, with all electrons in x2c-TZVPPall and diffuse functions. The polarisability is the electronic part alone, from the dipole in small static fields."}, "checks_against_measurements": ["On 13 measured peak cross sections of main-group molecules (etchants, CO2 and halides of Si, Ga, Ge and Sn), BEB on Hartree–Fock's levels is off by a mean of 1.54 Å² (20.6%), and it misses the limits that were set beforehand (20% in values, 50% in their differences, and 85% of those with the right sign). Its mean signed error is -9.8%, and its largest is 3.71 Å². Its differences between related molecules are 38% off, and 10 of the 11 that are clearly not zero have the right sign. On those 13, BEB on G₀W₀'s levels is off by 22.7%, and misses the limits too. On 7 more (alcohols, oxides of nitrogen and C2H2), which are too few to judge, the two are off by 12.5% and 20.6%, or 16.1% and 19.5% with a rough value for SiMe4.", "The rates, and the cross sections away from the peak, aren't checked.", "On 240 measured photoelectron bands up to 20 eV, of 50 small closed-shell molecules with no metal (matched in order), G₀W₀ is off by a mean of 0.24 eV (1.6%) and at most 1.0 eV, which passes the limit of 3% that was set beforehand. On 58 measured first bands of closed shells, many with heavy atoms, G₀W₀ is off by a mean of 0.15 eV (1.3%) and at most 0.5 eV, which passes the limit of 3% that was set beforehand. Radicals' aren't checked.", "On 16 measured polarisabilities (of hydrides, halides, three metallocenes and OsO4), ωB97M-V is off by a mean of 0.31 Å³ (3.6%), which passes the limit of 6% that was set beforehand, as do its trends. It had no case like this one, so this counts as unchecked."], "vertical_ionisation_energy_eV": {"ωB97M-V": 7.44, "PBE0-D3(BJ)": 7.41, "r²SCAN-D4": 7.46, "B2GP-PLYP-D3(BJ)": 7.4, "CCSD(T)": 7.39}, "Hartree–Fock_orbitals_[binding_eV,kinetic_eV,electrons]": [[7.9, 20.3, 1, "moved to the ionisation energy"], [8.9, 39.6, 2], [10.8, 29.7, 1], [11.7, 33.5, 1], [13.0, 27.3, 1], [13.2, 37.6, 2], [13.3, 28.7, 2], [13.9, 23.0, 1], [14.2, 30.9, 2], [15.2, 26.4, 2], [16.5, 30.5, 4], [17.0, 24.7, 2], [21.5, 38.5, 2], [23.8, 39.1, 2], [27.1, 60.6, 2], [27.6, 121.0, 8], [27.8, 96.6, 2], [31.9, 47.8, 2], [97.1, 89.6, 6], [144.4, 59.7, 2], [305.7, 436.0, 6], [422.3, 601.9, 2]], "BEB_cross_section_Å²": {"8 eV": 0.0983, "10 eV": 0.632, "12 eV": 1.34, "15 eV": 2.78, "20 eV": 5.91, "30 eV": 10.4, "50 eV": 14.2, "70 eV": 15.0, "100 eV": 14.6, "200 eV": 11.8, "500 eV": 7.03, "1000 eV": 4.31}, "its_peak": {"eV": 74, "Å²": 15.0}, "BEB_rate_coefficient_for_Maxwellian_electrons_m³_per_s": {"kT = 2 eV": {"value": 7.6e-16, "with_the_methods'_highest_and_lowest_ionisation_energies": [7.5e-16, 7.7e-16]}, "kT = 3 eV": {"value": 4.5e-15, "with_the_methods'_highest_and_lowest_ionisation_energies": [4.4e-15, 4.5e-15]}, "kT = 5 eV": {"value": 2.4e-14, "with_the_methods'_highest_and_lowest_ionisation_energies": [2.3e-14, 2.4e-14]}, "kT = 10 eV": {"value": 1.1e-13, "with_the_methods'_highest_and_lowest_ionisation_energies": [1.1e-13, 1.1e-13]}}, "on_G₀W₀'s_levels": {"G₀W₀_levels_[binding_eV,kinetic_eV,electrons,make-up]": [[7.6, 22.7, 1, "42% In 5p, 28% In 5s"], [8.0, 40.2, 2, "69% N 2p"], [10.2, 33.8, 1, "34% H 1s, 29% N 2p"], [10.8, 35.5, 1, "34% H 1s, 31% N 2p"], [12.4, 37.7, 2, "63% C 2p, 21% H 1s"], [12.5, 26.5, 1, "33% In 5s, 30% H 1s"], [12.6, 29.4, 2, "52% C 2p, 45% H 1s"], [13.1, 24.9, 1, "33% H 1s, 33% In 5s"], [13.3, 31.2, 2, "52% C 2p, 36% H 1s"], [14.3, 26.9, 2, "58% C 2p, 33% H 1s"], [15.3, 31.3, 4, "49% C 2p, 21% N 2p"], [15.7, 25.0, 2, "59% C 2p, 26% H 1s"], [19.2, 40.1, 2, "28% H 1s, 28% C 2p"], [21.2, 40.8, 2, "39% C 2s, 32% H 1s"], [23.9, 106.4, 4, "82% In 4d"], [24.2, 58.8, 2, "38% C 2s, 26% In 4d"], [24.2, 120.6, 6, "99% In 4d"], [27.1, 48.0, 2, "40% N 2s, 28% C 2s"], [84.8, 89.9, 6, "100% In 4p", "DFT's"], [127.9, 60.5, 2, "99% In 4s", "DFT's"], [279.8, 435.5, 6, "99% C 1s", "DFT's"], [391.4, 601.4, 2, "100% N 1s", "DFT's"]], "BEB_cross_section_Å²": {"8 eV": 0.0657, "10 eV": 0.782, "12 eV": 1.6, "15 eV": 3.42, "20 eV": 7.03, "30 eV": 12.1, "50 eV": 16.1, "70 eV": 16.9, "100 eV": 16.4, "200 eV": 13.1, "500 eV": 7.78, "1000 eV": 4.76}, "its_peak": {"eV": 72, "Å²": 16.9}, "BEB_rate_coefficient_for_Maxwellian_electrons_m³_per_s": {"kT = 2 eV": 9.3e-16, "kT = 3 eV": 5.4e-15, "kT = 5 eV": 2.8e-14, "kT = 10 eV": 1.3e-13}, "agreement": "Its first level, at 7.61 eV, is 2% above ωB97M-V's vertical ionisation energy without its spin–orbit shift. Its peak is 12% above that on Hartree–Fock's levels, and its rate at kT = 3 eV is 21% above theirs."}, "in_ωB97M-V": {"dipole_moment_D": 0.82, "mean_polarisability_Å³": 14.1}, "atoms_in_ωB97X-D3(BJ)_Å": "In 0.000 0.000 0.000; H 0.293 -0.918 -1.477; C -0.858 2.420 2.037; C -1.092 2.868 0.603; N -0.741 1.858 -0.374; C -0.969 2.297 -1.737; H 0.204 2.173 2.207; H -1.458 1.526 2.277; H -1.136 3.213 2.748; H -0.511 3.795 0.413; H -2.159 3.155 0.483; H -0.372 3.197 -1.987; H -2.033 2.552 -1.916; H -0.693 1.507 -2.454", "run_times": ["ωB97X-D3(BJ) relaxations of a neutral species, with its vibrations, and its single points in four functionals and with spin–orbit coupling, and its ions at that structure, its Hartree–Fock orbitals and its dipole in small fields, in PySCF (14 atoms): 452 s on 8 vCPUs (AMD EPYC).", "ωB97X-D3(BJ) single points of a neutral and its cation, with the neutral's Hartree–Fock orbitals and G0W0 levels, in PySCF (14 atoms): 72 s on 4 vCPUs (AMD EPYC)."]}